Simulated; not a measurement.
{"formula": "C10H14Cl2N2O2Pd", "space_group": "P-1", "property": "band gap", "method": {"name": "HSE06, without phonons or spin–orbit coupling, but for the values that name the coupling", "program": "dft", "known_error": ""}, "notes": ["If this gap lies between the filled and the empty d levels of Pd, excitations within that shell can absorb light far below it.", "Coordinates of k are in the reciprocal axes of the conventional cell."], "structure": {"cell": {"a": 5.92, "b": 6.978, "c": 8.735, "alpha": 103.08, "beta": 109.35, "gamma": 103.72}, "sites": [["N", "2i", 0.0709, 0.1387, 0.8369], ["H", "2i", 0.1617, 0.7373, 0.6427], ["H", "2i", 0.3018, 0.6309, 0.5087], ["H", "2i", 0.3367, 0.3509, 0.615], ["H", "2i", 0.3212, 0.6227, 0.0633], ["H", "2i", 0.411, 0.9028, 0.6109], ["H", "2i", 0.4573, 0.7157, 0.9284], ["H", "2i", 0.4196, 0.8917, 0.0909], ["Pd", "1a", 0, 0, 0], ["C", "2i", 0.0489, 0.7798, 0.4008], ["C", "2i", 0.2096, 0.2779, 0.6655], ["C", "2i", 0.2418, 0.7628, 0.5501], ["C", "2i", 0.2782, 0.2245, 0.8171], ["C", "2i", 0.4657, 0.7488, 0.0587], ["O", "2i", 0.1372, 0.8659, 0.2992], ["Cl", "2i", 0.1788, 0.3208, 0.2163]], "relaxed_in": "r²SCAN+rVV10", "starting_structure": "a measured one from the Crystallography Open Database"}, "values": {"band_gap_eV": 3.99, "gap_type": "indirect", "valence_top_at": "zone-boundary point k = (−0.5, 0.5, 0.5)", "conduction_bottom_at": "zone-boundary point k = (0, 0.5, −0.5)", "least_direct_gap_eV": 4.04, "least_direct_gap_at": "zone-boundary point k = (0.5, 0, −0.5)", "band_gap_with_spin_orbit_eV": 3.96}, "ground_state": {"method": "r²SCAN+rVV10", "program": "dft", "energy_above_hull_meV_per_atom": 288, "band_gap_eV": 2.63, "magnetic_order": "none"}, "notes_on_the_results": {"notes": ["The gap with spin–orbit coupling is HSE06's, less the 0.03 eV that the coupling takes from the gap in r²SCAN on this structure.", "The remaining notes are on the crystal's structure and ground state.", "Its volume ends 8% smaller and its cell's b ends 7% shorter than in the measured structure from which it began. The calculation leaves out thermal and zero-point expansion."]}, "run_times": {"this_property": ["HSE06 single point with band energies (31 atoms, 36 k-points, bands at 9 k-points): 25 s on 16 vCPUs (AMD EPYC).", "r²SCAN single point, 2 runs (31 atoms): 6 s (36 k-points) and 13 s (144 k-points) on 16 vCPUs (AMD EPYC).", "r²SCAN single point with band energies, 3 runs (31 atoms, 36 k-points): from 7 s (bands at 15 k-points) to 12 s (bands at 151 k-points) on 16 vCPUs (AMD EPYC), summing to 30 s.", "r²SCAN+SOC single point with band energies (31 atoms, 36 k-points, with a search for the band edges over many further k-points): 14 s on 16 vCPUs (AMD EPYC).", "Together these used 23 vCPU-minutes.", "Of these, the runs added for a study of the band edges with spin–orbit coupling (methods run: r²SCAN, r²SCAN+SOC) used 17 vCPU-minutes.", "A calculation may also rest on runs that weren't added for it."]}}